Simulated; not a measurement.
{"formula": "Ca2MnCu3Ge4", "space_group": "P-4m2", "property": "relaxed structure and formation energy", "method": {"name": "r²SCAN", "program": "dft", "known_error": "On magnetic metals in our tests, it missed measured formation enthalpies by 0.08 eV per atom and volumes by 2% on average. Its competing phases and elements may have used any of our builds. Put on one zero, their energies agreed within 0.13 meV per atom in nine of ten, but about one magnetic run in fifty ended in another state."}, "notes": ["A learned potential took the relaxation's first steps, and DFT finished it. No distortion of lower symmetry was looked for, except any that an order of spins or orbitals brings, so the crystal may be unstable against one.", "The hull is built from a list of measured and predicted phases of these elements, in the same method. Most of those were relaxed by a learned potential and then loosely by DFT, which in a few left the potential's cell as it was.", "In our tests the cohesive energies of 22 transition metals missed by 0.4 eV per atom on average, and a compound carries its elements' errors in proportion.", "The states at the Fermi level are averaged over about 0.1 eV.", "A label such as Cu1 counts that element's sites, in the structure's order.", "The formation energy is relative to fcc Ca, antiferromagnetic δ-Mn (lower in r²SCAN than its usual form), fcc Cu and diamond Ge.", "Our list of phases has no other structure of this formula, so none was compared.", "r²SCAN can give a metal moments that are too large, or that the real one lacks, and can choose the wrong order."], "caution": "Some of these results are doubtful; see the notes after them.", "structure": {"cell": {"a": 4.099, "c": 10.491}, "sites": [["Ca", "2g", 0, 0.5, 0.2517], ["Mn", "1a", 0, 0, 0], ["Cu", "1b", 0.5, 0.5, 0], ["Cu", "2g", 0, 0.5, 0.6337], ["Ge", "1c", 0.5, 0.5, 0.5], ["Ge", "1d", 0, 0, 0.5], ["Ge", "2g", 0, 0.5, 0.8637]], "relaxed_in": "r²SCAN", "before_relaxation": {"source": "a calculated one from the Alexandria database", "space_group": "P-4m2", "cell": {"a": 4.151, "c": 10.449}, "sites": [["Ca", "2g", 0, 0.5, 0.251], ["Mn", "1a", 0, 0, 0], ["Cu", "1b", 0.5, 0.5, 0], ["Cu", "2g", 0, 0.5, 0.6351], ["Ge", "1c", 0.5, 0.5, 0.5], ["Ge", "1d", 0, 0, 0.5], ["Ge", "2g", 0, 0.5, 0.8679]]}}, "values": {"formation_energy_eV_per_atom": -0.4, "energy_above_hull_meV_per_atom": 39, "cohesive_energy_eV_per_atom": 3.86, "band_gap_eV": 0.0, "states_at_fermi_level_per_eV_per_atom": 0.33, "unenhanced_sommerfeld_coefficient_mJ_per_K2_per_mol_of_atoms": 0.78, "density_g_per_cm3": 5.81, "volume_Å3_per_atom": 17.63, "magnetic_order": "ferromagnetic", "kind_of_order_is_decided_in_this_method": false, "net_moment_μB_per_formula_unit": 3.25, "dimensions_of_bonding": 3, "is_polar": false, "nearest_neighbours_Å": {"Cu–Ge": 2.41, "Mn–Ge": 2.5, "Ca–Cu": 3.14}, "neighbours": {"Ca": "6 Cu (4 at 3.14 and 2 at 3.34 Å), 8 Ge (4 at 3.14 and 4 at 3.31 Å) and 2 Mn at 3.34 Å", "Mn": "4 Ge at 2.50 Å, 4 Cu at 2.90 Å and 4 Ca at 3.34 Å", "Cu1": "4 Ge at 2.50 Å, 4 Mn at 2.90 Å and 4 Ca at 3.34 Å", "Cu2": "5 Ge (1 at 2.41 and 4 at 2.48 Å) and 4 Ca at 3.14 Å", "Ge1 and Ge2": "4 Cu at 2.48 Å, 4 Ge at 2.90 Å and 4 Ca at 3.31 Å [distorted cuboctahedron]", "Ge3": "3 Cu (1 at 2.41 and 2 at 2.50 Å), 2 Mn at 2.50 Å and 4 Ca at 3.14 Å"}, "lowest_mixture_of_other_formulas": [{"formula": "CaCu2Ge2", "space_group": "I4/mmm", "share_of_atoms": 0.75, "formation_energy_eV_per_atom": -0.414, "structure_is_from": "the Materials Project"}, {"formula": "CaMn2Ge2", "space_group": "I4/mmm", "share_of_atoms": 0.25, "formation_energy_eV_per_atom": -0.516, "structure_is_from": "the Materials Project"}], "energy_above_that_mixture_meV_per_atom": 39}, "notes_on_the_results": {"notes": ["The magnetic order is undecided, since the lowest states are too close to rank with confidence."]}, "run_times": {"relaxation_and_ground_state": ["The learned potential PET-OMat, first guess at the structure, which DFT may not use (10 atoms): 9 s on 4 vCPUs (AMD EPYC).", "r²SCAN single point, 4 runs (10 atoms, spin-polarised): from 14 s (64 k-points) to 91 s (486 k-points) on 4 vCPUs, summing to 3.5 min.", "r²SCAN single point, 9 runs (spin-polarised): from 15 s (10 atoms, 576 k-points) to 87 s (40 atoms, 144 k-points) on 16 vCPUs (AMD EPYC), summing to 5.6 min.", "r²SCAN relaxation, 5 runs (spin-polarised): from 19 s (10 atoms, 256 k-points, 4 steps) to 54 s (20 atoms, 288 k-points, 4 steps) on 16 vCPUs (AMD EPYC), summing to 3.0 min.", "r²SCAN single point with band energies (10 atoms, 576 k-points, bands at 126 k-points, spin-polarised): 27 s on 16 vCPUs (AMD EPYC).", "Together these used 2.7 vCPU-hours."]}}